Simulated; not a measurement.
{"property": "core-level binding energies and their shifts (XPS)", "surface": "α-cristobalite SiO₂(101) with 4.9 single silanols per nm²", "species": "What this step leaves on the surface.", "step": "Later ligand exchange, on α-cristobalite SiO₂(101) with 4.9 single silanols per nm²: first HfCl₄ binds at O–H and loses Cl as HCl; and in this step the grafted group loses Cl as HCl to another O–H", "equation": "O–H* + O–HfCl₃* → (O)₂HfCl₂* + HCl", "notation": "A star marks what is bound to the surface. The atoms before a grafted atom count the surface's hydrogens that its ligands have taken, and it may be bonded to more.", "molecules": ["HfCl₄, hafnium tetrachloride", "HCl, hydrogen chloride"], "structure_from": "r²SCAN+rVV10 in our DFT code relaxed it, after a search with a learned potential. In that functional the step's energy is +0.78 eV, where a negative one is downhill. That doesn't show that the step occurs, and the product may have lower forms.", "series": ["Core levels after a step on several surfaces: first HfCl₄ binds at X–H and loses Cl as HCl; and in this step the grafted group loses Cl as HCl to another X–H, changing the surface", "Core levels after a step on α-cristobalite SiO₂(101) with 4.9 single silanols per nm²: first MCl₄ binds at O–H and loses Cl as HCl; and in this step the grafted group loses Cl as HCl to another O–H, changing the central atom M", "Core levels after a step on α-cristobalite SiO₂(101) with 4.9 single silanols per nm²: first HfL₄ binds at O–H and loses L as HL; and in this step the grafted group loses L as HL to another O–H, changing the ligand L", "Core levels after a step on α-cristobalite SiO₂(101) with 4.9 single silanols per nm²: HfCl₄ loses one Cl after another, the first as it arrives from the gas, changing the number of ligands already lost"], "slab": "The slab was cut from the bulk crystal, with two sheets of tetrahedra. Its lowest layers are held at the bulk's places, and their cut bonds are capped with H. Its top was annealed with the learned potential PET-MAD-S 1.6, and r²SCAN+rVV10 then chose among several forms. Here its cell has 64 O, 32 Si, 14 H, Hf and 2 Cl in all, on 1.63 nm², which makes 0.61 of the added species per nm².", "definition": "A binding energy is the energy that takes one electron out of that atom's core shell, with the other electrons relaxed and the nuclei held, as in the main line of an X-ray photoelectron spectrum (XPS). It counts from the clean face's vacuum level, with the substrate's own lines held where they are on the clean face, as spectra are aligned in practice. A measured spectrum counts from the sample's Fermi level, and so lies several eV lower, so it's the distances between the lines here, the substrate's included, that compare with one. A shift is this line less the other, so that a positive one is a higher binding energy. Its initial-state part is the change in the depth of the shell's Kohn–Sham level without a hole, and its final-state part is the rest, which is negative where the hole is better screened. Satellites, multiplets and vibrations are left out.", "method": "Plane-wave PAW DFT in VASP 6.6.1, in r²SCAN, HSE06 and PBEsol, all on that one structure, with a cutoff of 450 eV, real-space projectors, Gaussian smearing of 0.05 eV, the Γ point, and the Coulomb kernel cut off across the vacuum. The PAW files are O, Si_GW, H, Hf_sv_GW and Cl_GW. Each energy is the difference of two self-consistent total energies, with and without the hole (ΔSCF). The hole is spherical and has no spin, and the rest of the core is frozen. The runs have no spin. The electron leaves the slab. Our own classical correction turns the thin slab, with a hole in every cell, into a thick solid with one hole. It treats the hole as a charge in a layered dielectric (after Komsa and Pasquarello, Phys. Rev. Lett. 110, 095505, 2013), whose permittivity is the slab's own answer to a field in r²SCAN. With a hole the bands' fillings are held, with few or no empty bands, so VASP's warnings of too few bands and of their order are expected. The energy is minimised until a step gains under 3 meV, or for at most 16 steps (twice, if those still gain over 30), in PBEsol from the ground state's orbitals, and then in each other functional from the last one's. That aims at the state which grows out of the ground state, though where the hole pulls an empty level down, electrons can drift into it. Charges are Bader's, from critic2, and count the hole's own. They're only a rough guide to a shift, since a hole makes its atom's basin swell, and the border between two atoms of one element moves easily. So a species' gain of Bader electrons overstates what the hole draws from the slab, most of all where its atom is bonded to the surface. A bond here is a distance within about 0.4 Å of the sum of two covalent radii.", "scale": "The calculation gives only differences, so each functional is made to match one measured line of each element, which no shift depends on: Hf 4f7/2 at 14.2 eV from the Fermi level in hafnium (as given by the X-Ray Data Booklet), with HSE06 made to match r²SCAN on HfCl4 gas instead; Cl 2p3/2 at 207.39 eV in HCl gas (as given by Beach, 1985); O 1s at 539.9 eV in H2O gas (as given by Ozaki et al., 2016); Si 2p3/2 at 107.1 eV in SiH4 gas (our estimate from the 107.3 eV that Ozaki et al., 2016 give for Si 2p, which we take for the doublet's centre). ", "known_errors": "Our lab check was on OH, water and small molecules on oxides, half of them on TiO₂. r²SCAN missed 14 measured shifts between two lines of one element in one sample by 0.30 eV on average, or 11% of their mean size (HSE06 by 0.31 eV and PBEsol by 0.29 eV), and by 1.1 at most, and had the right sign in 14 of the 14 of 0.2 eV or more. It missed 4 distances between lines of unlike elements by 0.34 eV on average, or 0.16% (HSE06 by 0.26 eV and PBEsol by 0.53 eV), and by 0.5 at most. That met our own marks. It had no case like this one, with such a species on this sort of substrate, so these values' errors may be larger. A transition metal's own line in a compound is less sure: r²SCAN missed 6 measured shifts of Ti, Cr, Fe and Co between gases by 0.45 eV on average, or 18% (HSE06 by 0.30 eV). The scale of Hf is set in a metallic crystal, and carries over to other materials less well. On such scales r²SCAN's binding energies of gases were off from measurements by -0.1 to +0.1 eV for Sn, -1.2 to -0.3 eV for Ti, -1.1 to -0.3 eV for Cr, +0.3 to +0.4 eV for Fe and +0.2 to +0.9 eV for Co (at most 0.3%), and no other element was tested. A distance between such a line and another element's has that error too, and shifts between like compounds should be surer. On the molecules by which we chose the PAW files, r²SCAN's shifts differed on average from those of all-electron PySCF, whose whole core relaxes, by 0.04 eV for Hf (2%; 3 molecules; 0.25 eV in the final-state part alone), 0.09 eV for Cl (3%; 7 molecules; 0.03 eV in the final-state part alone), 0.03 eV for O (2%; 8 molecules; 0.05 eV in the final-state part alone) and 0.18 eV for Si (7%; 6 molecules; 0.11 eV in the final-state part alone). In tests on a few insulators and semiconductors, a line moved by 0.03 eV on average and 0.16 at most with the holes twice as far apart, at the same coverage (21 holes, in PBEsol); by 0.03 eV on average and 0.10 at most with a thicker slab (9 holes, in PBEsol); by 0.01 eV on average and 0.08 at most with a finer k-mesh (15 holes, in PBEsol); by 0.03 eV on average and 0.13 at most with a cutoff of 600 eV and exact projectors (9 holes, in r²SCAN). Between our thin slabs of one compound, the distance of the substrate's own lines from each other varies by up to about 0.4 eV (0.7 in SrTiO₃). No shift of a surface species from a free molecule was checked against measurements, and such a one also has the error of the face's vacuum level. The lines are for this coverage, and include the field of the species in the other cells. In three PBEsol tests outside metals, a quarter of the coverage moved a line by 0.14 to 0.37 eV, or 14 to 27% of the species' change to the vacuum level. A line also depends on its structure: bonds 0.02 Å shorter moved one molecule's Hf 4f by 0.22 eV.", "substrate": {"about": "Its own lines are of a hole on one atom near the clean slab's middle, which is only 4 Å under its outermost atoms, moved by their initial-state shifts to the mean of that element's atoms there.", "binding_energy_eV": {"Si 2p3/2": {"r²SCAN": 108.64, "HSE06": 108.69, "PBEsol": 108.4}, "O 1s": {"r²SCAN": 537.97, "HSE06": 537.95, "PBEsol": 537.94}}, "electronic_permittivity_in_the_slab's_middle_in_r²SCAN": 2.2, "change_of_the_vacuum_level_from_the_clean_face's_in_r²SCAN_eV": 0.12}, "lines": [{"line": "Hf 4f7/2", "atom": "Hf1", "which_is": "Hf in Cl2Hf, bonded to 2 Cl, and to 2 O of the surface", "atoms_like_it_with_itself": 1, "bond_lengths_ang": {"Cl": [2.31, 2.35], "surface O": [1.92, 1.92]}, "height_over_the_clean_face's_outermost_heavy_atom_ang": 0.9, "binding_energy_eV": {"r²SCAN": 23.29, "HSE06": 23.32, "PBEsol": 22.91}, "shifts": [{"from": "free HfCl4's Hf bonded to 4 Cl", "eV": {"r²SCAN": -0.97, "HSE06": -0.95, "PBEsol": -0.98}, "initial-state_part_in_r²SCAN_eV": -0.51, "final-state_part_in_r²SCAN_eV": -0.46}], "in_r²SCAN": {"bader_charge_without_and_with_the_hole_e": [2.48, 2.57], "species'_gain_of_bader_electrons_with_the_hole": 0.44, "correction_for_the_hole's_images_already_included_eV": 2.16}}, {"line": "Cl 2p3/2", "atom": "Cl2", "which_is": "Cl in Cl2Hf, bonded to Hf", "atoms_like_it_with_itself": 2, "bond_lengths_ang": {"Hf": [2.31]}, "height_over_the_clean_face's_outermost_heavy_atom_ang": 2.5, "binding_energy_eV": {"r²SCAN": 205.15, "HSE06": 205.19, "PBEsol": 205.15}, "shifts": [{"from": "free HfCl4's Cl bonded to Hf", "eV": {"r²SCAN": -0.98, "HSE06": -0.96, "PBEsol": -0.99}, "initial-state_part_in_r²SCAN_eV": -0.44, "final-state_part_in_r²SCAN_eV": -0.54}], "in_r²SCAN": {"bader_charge_without_and_with_the_hole_e": [-0.59, 0.13], "species'_gain_of_bader_electrons_with_the_hole": 0.2, "range_of_the_like_atoms'_initial-state_shifts_from_this_one_eV": [0.0, 0.34], "correction_for_the_hole's_images_already_included_eV": 2.26}}, {"line": "O 1s", "atom": "O3", "which_is": "surface O bonded to Si, and to Hf of the species", "atoms_like_it_with_itself": 2, "bond_lengths_ang": {"Si": [1.62], "species Hf": [1.92]}, "height_over_the_clean_face's_outermost_heavy_atom_ang": 0.0, "binding_energy_eV": {"r²SCAN": 537.53, "HSE06": 537.53, "PBEsol": 537.56}, "shifts": [{"from": "the substrate's own line", "eV": {"r²SCAN": -0.44, "HSE06": -0.42, "PBEsol": -0.38}, "initial-state_part_in_r²SCAN_eV": 0.12, "final-state_part_in_r²SCAN_eV": -0.56}], "in_r²SCAN": {"bader_charge_without_and_with_the_hole_e": [-1.42, -0.81], "range_of_the_like_atoms'_initial-state_shifts_from_this_one_eV": [0.0, 0.05], "correction_for_the_hole's_images_already_included_eV": 2.08}}], "agreement_of_the_functionals": {"shifts_whose_sign_they_agree_on": 3, "shifts_whose_sign_they_disagree_on": 0, "their_mean_span": "0.04 eV, or 5% of the shifts' mean size"}, "clean_face's_top_atoms'_binding_energies_in_r²SCAN_eV": ["O bonded to H and Si, 0.3 Å deep: 538.52", "O bonded to 2 Si, 1.3 Å deep: 538.13", "O bonded to 2 Si, 1.9 Å deep: 538.04", "O bonded to 2 Si, 2.9 Å deep: 537.98"], "structure": {"about": "In Å, with z along the outward normal. The atoms with lines are numbered, and the rest of the species and the slab's nearest atoms follow.", "cell_ang": [[12.857, 0.0, 0.0], [-2.052, 12.692, 0.0], [0.0, 0.0, 21.0]], "atoms": ["Hf1 0.00 0.00 0.00", "Cl2 1.63 -0.14 1.64", "O3 0.10 1.70 -0.89", "Cl -2.11 -0.18 1.02", "Si 0.25 2.51 -2.28", "O 0.15 -1.44 -1.26", "H -3.37 1.15 -0.46", "O 0.45 1.41 -3.46", "O -1.10 3.34 -2.61", "O 1.49 3.54 -2.21", "O -3.51 1.69 -1.24", "O 2.58 0.17 -2.59", "Si 0.06 -2.22 -2.69", "O 3.83 -1.34 -0.80", "Si 1.47 0.20 -3.77"]}, "run_times": ["the ground state of a slab in VASP, in PBEsol and then r²SCAN and then HSE06, with its answer to a field (113 atoms): 1,360 s on 16 vCPUs (Intel Xeon).", "a core hole of a slab in VASP, in PBEsol and then r²SCAN and then HSE06, 3 runs (113 atoms): 714 to 787 s each on 16 vCPUs (AMD EPYC, Intel Xeon)."]}